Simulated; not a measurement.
{"formula": "Au2CuAl", "space_group": "I-4m2", "property": "optical response and colour of a metal", "method": {"name": "r²SCAN", "program": "dft", "known_error": "In our tests on 21 metals, its reflectance near 633 nm missed the measured one by 4 percentage points in the median, but by 19 to 28 in copper, TiN and AuAl₂, and in an earlier test by 38 in VN."}, "notes": ["The spectrum is that of independent particles, without local fields or spin–orbit coupling. The free electrons' damping isn't calculated, but taken as 0.1 eV. The transitions between bands are smeared by 0.1 eV, and their lifetimes, which would smooth peaks and dips, are left out.", "A reflectance is a flat surface's at normal incidence, and the colour is that of its mirror reflection in daylight. They and ε are means over polarisations. The film is free-standing and has that mean ε, and the sunlight is AM1.5G. The sphere is far smaller than the wavelength, and a value for a range is a mean over photon energy.", "r²SCAN puts the filled d bands of Au and Cu too high, so any transitions from them begin too low, in a true metal by some tenths of an eV.", "The lowest plasmon is taken as the first energy at which ε₁ rises through zero with an ε₂ under 2, or under 5 if that zero is sharp. The strongest peak of energy loss can lie far higher. Over 8 eV ε₁ often grazes zero, so the plasmon can be many eV wide, and another zero could have counted. Its energy hasn't been tested against measurement."], "structure": {"cell": {"a": 3.818, "c": 8.312}, "sites": [["Au", "2a", 0, 0, 0], ["Au", "2c", 0, 0.5, 0.25], ["Cu", "2b", 0, 0, 0.5], ["Al", "2d", 0, 0.5, 0.75]], "relaxed_in": "r²SCAN", "starting_structure": "a calculated one from the Alexandria database"}, "values": {"unscreened_plasma_energy_of_free_electrons_eV": 6.78, "least_unscreened_plasma_energy_over_polarisations_eV": 5.67, "polarisation_of_plasmon_and_onset": "across c", "lowest_plasmon_eV": 14.11, "interband_onset_eV": null, "reflectance_percent": {"450 nm": 58, "550 nm": 65, "633 nm": 69, "650 nm": 69}, "permittivity_at_633_nm": {"ε1": -14, "ε2": 19}, "interband_ε2": {"0.5 eV": 43, "0.75 eV": 44, "1 eV": 20, "1.25 eV": 29, "1.5 eV": 33, "2 eV": 18, "3 eV": 11, "5 eV": 5.8}, "plasmonic_quality_−ε1/ε2_at_633_nm": 0.71, "colour_CIELAB": {"L*": 84, "a*": 2, "b*": 6, "C*": 7}, "sunlight_absorbed_by_an_opaque_piece_percent": 30, "daylight_through_a_10_nm_film_percent": 26, "width_of_hyperbolic_range_eV": 0.0, "absorption_of_a_small_sphere_in_water_um2_per_um3": {"400 to 700 nm": 18, "700 to 1350 nm": 3.7}, "mean_interband_ε2_from_800_to_2500_nm": 33}, "ground_state": {"method": "r²SCAN", "program": "dft", "energy_above_hull_meV_per_atom": 18, "magnetic_order": "none"}, "notes_on_the_results": {"notes": ["The free electrons' plasma energy is 6.78 eV (7.3 across c and 5.7 along c). The plasmon is given for light polarised across c, where the crystal conducts best. That polarisation's ε₁ first rises through zero at 6.83 eV, but with an ε₂ of 4.4 that is too damped to count as a plasmon. With such a loss a zero counts only if its width is under a fifth of its energy, and this one's width is more than that energy. The lowest zero that is sharp, or has little loss, is the plasmon at 14.11 eV.", "Up to 8 eV, the mean ε₂ of the transitions between bands has local peaks of 42 at 0.5 eV and 34 at 1.4 eV. For light polarised across c, the ε₂ of the transitions between bands is already over 1 at 0.3 eV, the lowest energy that is looked at, so no onset is given. A clear window, in which it stays under 1 just above the plasmon, is looked for only where the plasmon lies under 5 eV.", "At 633 nm, depending on the polarisation, it reflects 68% across c and 71% along c, a contrast of 3 points.", "The absorption of a small sphere of it in water has no strong, clear peak between 0.5 and 5 eV, but rises to 85 μm² per μm³ by 5 eV. The sphere's plasmon needs ε₁ near −3.5 and a small ε₂.", "From 1.00 eV to 1.41 eV, ε₁ is negative for one polarisation and positive for another, and that is the widest of several such stretches. But to count as hyperbolic it has to be larger in size than ε₂ in both, and no such range is 0.05 eV wide. Within that stretch it comes nearest at 1.12 eV, where ε is −33 + 22i across c and 17 + 30i along c.", "The remaining notes are on the crystal's structure and ground state.", "The crystal lies 18 meV per atom above another structure of this formula, one from the Materials Project in space group Fm-3m."]}, "run_times": {"this_property": ["r²SCAN single point with independent-particle optics (4 atoms, 972 k-points, 486-point k-mesh for the optics, 51 bands, k·p interpolation between the k-points): 36 s on 4 vCPUs (AMD EPYC)."]}}